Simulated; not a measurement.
{"material": "amorphous SiO₂/largely crystalline HfO₂ with an oxide layer of 75% B and 25% Sn", "family": "dipole layers between amorphous silica and largely crystalline hafnia", "design": {"dopant": "Sn", "codopant": "B", "share": 75}, "added_cations_1e14_per_cm2": {"B": 5.44, "Sn": 1.81}, "method": "Learned potentials made this structure. NEP89 quenched the two films, and PET-MAD relaxed them, and then, with every mass set to 25 u, melted the middle of the stack at 5000 K, held it at 3200 K for 4.5 ps, cooled it to 1400 K in 9 ps and then to 100 K, and relaxed it. r²SCAN at 500 eV (PAW, Γ point, dipole correction) then relaxed it for up to 12 steps, towards 0.12 eV/Å. Atoms tagged 0 stayed where the potentials put them, and those tagged 2 moved as one body. The undoped stacks' and crystalline oxides' values were calculated beforehand in the DFT code, with the same PAW files. A threshold shift is the vacuum step of a blank, which is the same stack with a layer of HfO₂, less this stack's.", "check_against_measurements": "This method missed its check: for six elements, differences between mean shifts were 0.32 V off, where 0.25 was allowed and predicting no change gives 0.44. That supports a large change's direction, and not its size. The other quantities are unchecked. No measured shift was compared for B. No measured shift was compared for Sn.", "limits": "There is no silicon channel, gate metal or fixed charge, and the layer was put at the interface by hand. The potentials have no explicit long-range electrostatics. PET-MAD's energies favour large dipoles more than r²SCAN's do, so it probably exaggerates differences between layers. The slab's free faces can set its gap. The melt's height is fixed by an assumed volume for each oxide, which the added thickness mostly repeats.", "note": "This is one small glass. Its step scatters from glass to glass by 0.6 to 1.2 V, depending on the layer, so only the mean of many is a prediction. A state's shares are as the DFT code divides it among the atoms, and another division would give other shares.", "zero_of_the_shifts": "The blank only adds HfO₂ to HfO₂, which should shift nothing, yet its vacuum step lies 0.26 ± 0.05 V from that of the stack with no layer, for an unknown cause. So the zero of these shifts is unsure by about that much, and those from the blank were mostly more negative than the measured ones. This layer's mean shift is negative from the blank and positive from the stack with no layer, so the calculation doesn't show which way it moves a threshold.", "threshold_shift_of_all_cells_V": {"mean": -0.013, "standard_error": 0.08, "cells": 111, "mean_from_the_stack_with_no_layer": 0.24}, "left_out_of_the_mean_because": "the gap was under 0.2 eV", "r2SCAN": {"vacuum_step_hafnia_less_silica_eV": -0.797, "slab_gap_eV": 0.011, "highest_filled_state_shares": {"O": 0.9, "Si": 0.0, "Hf": 0.03, "Sn": 0.06, "B": 0.01}, "lowest_empty_state_shares": {"O": 0.77, "Si": 0.01, "Hf": 0.02, "Sn": 0.19, "B": 0.01}, "threshold_shift_V": -0.598, "largest_force_left_eV_per_angstrom": 0.106, "dopants": {"B": {"effective_coordination_number": 2.97, "oxygen_bond_angstrom": 1.367, "share_of_its_oxygens_on_Si": 0.25, "share_of_its_oxygens_on_Hf": 0.62}, "Sn": {"effective_coordination_number": 4.09, "oxygen_bond_angstrom": 2.028, "share_of_its_oxygens_on_Si": 0.75, "share_of_its_oxygens_on_Hf": 0.25}}, "Si_O_Si_bridges": 40, "oxygens_on_one_Si": 16, "O_O_bonds": 0}, "structure_from_the_learned_potentials": {"cell_angstrom": [10.5, 10.5, 29.0], "elements": "O O Si O Si O O O O O Si Si O O O O O O O Si O O Si O O O O O Si O O O O Si O Si O Si O O Si O O O Si O O O Si O Si Si Si Si Si O O O O O O O O O Si Si Si Si O Si O Si O O O Hf O O O O O O O Hf Hf O O O O O Hf Hf O O O O O O Hf Hf O O Hf O Hf O O Hf Hf O Hf Hf O O Hf O Hf O O Hf O O O O O O Hf O Hf O O Hf O O O Hf O Hf Hf O O Hf Hf O O O Sn O B Sn O B B B O O O B O O O O B O O", "tags": "111011001000011111000100110010101011101010011011010000000011000001111111212212121112222111212211112111111221122112221222212122221122111211222112111111111111111111111", "positions_angstrom": [[4.003, 3.251, 11.206], [10.308, 4.733, 9.686], [1.879, 0.578, 9.571], [2.556, 7.418, 8.79], [10.222, 1.468, 11.459], [5.733, 0.576, 14.808], [2.048, 0.667, 7.963], [3.734, 3.728, 6.03], [1.557, 9.544, 9.922], [0.396, 8.59, 7.746], [4.088, 7.032, 8.44], [5.14, 9.681, 6.911], [4.251, 5.845, 7.352], [9.877, 10.479, 11.895], [4.814, 0.498, 12.098], [8.185, 4.64, 12.351], [0.267, 7.323, 10.04], [1.341, 2.243, 15.652], [7.866, 5.01, 7.641], [4.957, 4.532, 6.714], [5.914, 10.472, 8.112], [8.313, 10.474, 9.259], [1.022, 4.642, 8.603], [4.654, 8.32, 7.65], [6.613, 1.276, 10.62], [6.235, 9.191, 10.296], [7.579, 8.41, 7.941], [7.849, 2.363, 8.38], [7.23, 0.542, 15.444], [9.134, 9.117, 5.869], [0.187, 2.342, 12.728], [1.551, 3.405, 7.692], [6.95, 4.21, 10.022], [1.189, 8.236, 9.094], [6.832, 9.715, 12.675], [9.915, 6.078, 10.566], [4.477, 8.199, 12.265], [7.139, 3.821, 8.46], [3.49, 5.818, 11.725], [9.204, 5.132, 5.498], [2.9, 4.472, 11.083], [6.347, 9.361, 5.835], [3.873, 10.435, 6.238], [2.372, 4.798, 9.56], [6.182, 10.417, 11.378], [7.524, 7.031, 5.754], [6.119, 6.091, 11.853], [0.735, 1.523, 10.172], [2.306, 0.413, 6.38], [3.192, 1.006, 10.375], [7.704, 5.474, 6.092], [7.001, 9.549, 8.936], [0.225, 5.644, 5.885], [2.143, 3.384, 6.15], [7.676, 8.526, 6.316], [5.615, 3.677, 7.931], [6.231, 4.824, 5.686], [2.024, 1.841, 5.646], [4.865, 6.855, 9.821], [8.948, 2.204, 10.78], [0.423, 7.21, 5.429], [0.58, 5.734, 7.479], [1.295, 9.807, 5.714], [1.266, 4.502, 5.321], [0.193, 8.676, 6.154], [4.728, 6.826, 11.472], [7.325, 5.306, 11.148], [7.976, 1.491, 9.745], [8.327, 6.36, 10.385], [4.042, 1.355, 18.508], [9.975, 8.364, 18.398], [3.7, 1.728, 11.739], [9.233, 6.828, 21.845], [3.325, 2.775, 18.809], [7.484, 9.581, 23.618], [5.736, 8.292, 23.238], [2.046, 5.252, 17.485], [2.238, 4.308, 21.655], [8.471, 0.32, 14.474], [3.988, 1.898, 23.677], [5.622, 1.392, 18.225], [4.307, 3.246, 15.583], [7.282, 9.936, 16.711], [9.24, 3.05, 23.243], [0.485, 0.464, 22.144], [5.742, 4.3, 21.658], [0.489, 1.898, 23.672], [3.979, 8.141, 20.095], [9.445, 5.393, 17.823], [7.153, 0.111, 20.011], [9.234, 8.293, 23.237], [6.44, 8.028, 16.8], [3.981, 9.583, 23.613], [7.485, 7.141, 23.665], [4.827, 6.583, 17.291], [1.006, 6.378, 19.765], [3.994, 5.409, 19.962], [8.295, 2.886, 18.51], [7.485, 5.709, 22.138], [5.463, 9.371, 19.597], [2.626, 7.378, 15.557], [0.96, 4.011, 14.18], [3.344, 9.032, 16.492], [4.676, 5.284, 14.574], [0.404, 6.799, 17.602], [3.983, 7.143, 23.664], [3.986, 4.338, 23.61], [2.293, 4.367, 19.33], [3.149, 1.654, 15.235], [0.481, 9.584, 23.609], [3.984, 5.712, 22.138], [7.67, 0.988, 18.29], [7.556, 5.494, 20.094], [7.49, 1.896, 23.679], [3.986, 0.464, 22.15], [0.487, 4.339, 23.606], [3.492, 5.787, 16.084], [5.739, 9.551, 21.66], [2.236, 6.831, 21.84], [5.74, 3.047, 23.245], [2.238, 1.579, 21.856], [2.079, 8.273, 17.927], [5.735, 6.825, 21.848], [6.587, 4.748, 17.704], [2.233, 9.554, 21.655], [9.238, 4.304, 21.655], [2.238, 3.05, 23.241], [5.739, 1.576, 21.863], [2.019, 8.223, 19.927], [5.132, 8.324, 15.296], [9.236, 1.579, 21.859], [7.487, 0.462, 22.152], [7.897, 7.126, 15.828], [6.586, 3.926, 15.012], [10.129, 5.968, 12.186], [2.234, 8.295, 23.234], [9.78, 3.488, 15.805], [5.813, 5.847, 19.091], [0.485, 5.714, 22.133], [7.49, 4.337, 23.613], [9.23, 9.554, 21.658], [9.165, 4.333, 19.454], [7.915, 3.844, 16.481], [0.486, 7.143, 23.66], [0.679, 9.823, 19.85], [3.008, 1.844, 13.173], [8.961, 9.294, 13.258], [9.455, 0.185, 18.475], [5.255, 4.125, 14.998], [4.932, 9.51, 13.734], [6.592, 7.746, 18.855], [9.076, 6.718, 15.26], [0.963, 3.452, 12.944], [9.119, 5.443, 12.98], [1.605, 4.014, 11.892], [7.54, 1.862, 16.338], [8.941, 5.757, 14.27], [10.172, 9.631, 18.905], [0.496, 3.664, 19.683], [3.966, 0.38, 19.87], [3.262, 0.701, 17.155], [10.282, 7.072, 15.738], [0.463, 3.222, 15.257], [4.899, 9.254, 17.673], [3.217, 10.109, 14.727]]}, "structure_after_r2SCAN": {"cell_angstrom": [10.5, 10.5, 29.0], "elements": "O O Si O Si O O O O O Si Si O O O O O O O Si O O Si O O O O O Si O O O O Si O Si O Si O O Si O O O Si O O O Si O Si Si Si Si Si O O O O O O O O O Si Si Si Si O Si O Si O O O Hf O O O O O O O Hf Hf O O O O O Hf Hf O O O O O O Hf Hf O O Hf O Hf O O Hf Hf O Hf Hf O O Hf O Hf O O Hf O O O O O O Hf O Hf O O Hf O O O Hf O Hf Hf O O Hf Hf O O O Sn O B Sn O B B B O O O B O O O O B O O", "tags": "111011001000011111000100110010101011101010011011010000000011000001111111212212121112222111212211112111111221122112221222212122221122111211222112111111111111111111111", "positions_angstrom": [[3.962, 3.11, 11.262], [10.29, 4.717, 9.668], [1.952, 0.547, 9.579], [2.556, 7.418, 8.79], [10.283, 1.465, 11.47], [5.895, 0.209, 14.876], [2.048, 0.667, 7.963], [3.734, 3.728, 6.03], [1.53, 9.541, 9.932], [0.396, 8.59, 7.746], [4.088, 7.032, 8.44], [5.14, 9.681, 6.911], [4.251, 5.845, 7.352], [9.868, 10.468, 11.861], [4.914, 0.398, 12.185], [8.234, 4.578, 12.32], [0.271, 7.317, 10.042], [1.53, 1.857, 15.777], [7.866, 5.01, 7.641], [4.957, 4.532, 6.714], [5.914, 10.472, 8.112], [8.322, 10.468, 9.258], [1.022, 4.642, 8.603], [4.654, 8.32, 7.65], [6.697, 1.258, 10.694], [6.248, 9.177, 10.297], [7.579, 8.41, 7.941], [7.849, 2.363, 8.38], [7.366, 0.049, 15.545], [9.134, 9.117, 5.869], [0.201, 2.281, 12.801], [1.551, 3.405, 7.692], [6.967, 4.188, 10.028], [1.189, 8.236, 9.094], [6.953, 9.604, 12.642], [9.929, 6.062, 10.541], [4.501, 8.089, 12.245], [7.139, 3.821, 8.46], [3.547, 5.694, 11.732], [9.204, 5.132, 5.498], [2.895, 4.361, 11.122], [6.347, 9.361, 5.835], [3.873, 10.435, 6.238], [2.34, 4.736, 9.621], [6.248, 10.379, 11.396], [7.524, 7.031, 5.754], [6.161, 6.042, 11.865], [0.892, 1.541, 10.271], [2.306, 0.413, 6.38], [3.312, 0.833, 10.394], [7.704, 5.474, 6.092], [7.001, 9.549, 8.936], [0.225, 5.644, 5.885], [2.143, 3.384, 6.15], [7.676, 8.526, 6.316], [5.615, 3.677, 7.931], [6.231, 4.824, 5.686], [2.024, 1.841, 5.646], [4.878, 6.807, 9.811], [9.045, 2.194, 10.729], [0.423, 7.21, 5.429], [0.58, 5.734, 7.479], [1.295, 9.807, 5.714], [1.266, 4.502, 5.321], [0.193, 8.676, 6.154], [4.755, 6.717, 11.446], [7.364, 5.275, 11.144], [8.013, 1.489, 9.742], [8.34, 6.363, 10.406], [4.226, 0.807, 18.569], [10.159, 7.775, 18.58], [3.744, 1.569, 11.788], [9.45, 6.214, 21.905], [3.551, 2.235, 18.89], [7.7, 8.967, 23.679], [5.953, 7.678, 23.299], [2.25, 4.728, 17.513], [2.455, 3.694, 21.716], [8.642, -0.226, 14.61], [4.204, 1.284, 23.738], [5.827, 0.782, 18.321], [4.474, 2.876, 15.655], [7.388, 9.442, 16.788], [9.456, 2.435, 23.303], [0.702, -0.15, 22.205], [5.958, 3.686, 21.719], [0.706, 1.284, 23.732], [4.236, 7.536, 20.12], [9.646, 4.85, 17.89], [7.4, -0.472, 20.05], [9.451, 7.679, 23.298], [6.544, 7.506, 16.792], [4.198, 8.968, 23.673], [7.702, 6.526, 23.726], [5.072, 5.96, 17.278], [1.279, 5.849, 19.774], [4.202, 4.854, 20.016], [8.516, 2.333, 18.574], [7.702, 5.095, 22.199], [5.68, 8.842, 19.635], [2.859, 6.888, 15.606], [1.258, 3.706, 14.353], [3.458, 8.594, 16.511], [4.927, 4.846, 14.564], [0.63, 6.231, 17.687], [4.199, 6.528, 23.725], [4.202, 3.724, 23.671], [2.508, 3.829, 19.39], [3.309, 1.279, 15.276], [0.698, 8.97, 23.67], [4.2, 5.097, 22.199], [7.893, 0.433, 18.357], [7.746, 4.956, 20.141], [7.706, 1.282, 23.74], [4.203, -0.15, 22.211], [0.704, 3.725, 23.667], [3.661, 5.248, 16.076], [5.956, 8.937, 21.721], [2.453, 6.217, 21.901], [5.956, 2.432, 23.306], [2.455, 0.964, 21.917], [2.244, 7.799, 17.981], [5.952, 6.211, 21.909], [6.804, 4.214, 17.82], [2.45, 8.94, 21.715], [9.454, 3.689, 21.716], [2.455, 2.436, 23.301], [5.955, 0.961, 21.924], [2.29, 7.67, 19.996], [5.313, 7.975, 15.261], [9.453, 0.965, 21.919], [7.704, -0.153, 22.212], [8.075, 6.667, 15.902], [6.803, 3.478, 15.123], [10.178, 5.914, 12.157], [2.451, 7.68, 23.295], [9.961, 3.07, 15.8], [6.002, 5.375, 19.188], [0.701, 5.099, 22.194], [7.707, 3.723, 23.674], [9.446, 8.94, 21.719], [9.361, 3.79, 19.538], [8.143, 3.34, 16.573], [0.703, 6.529, 23.721], [0.874, 9.294, 19.935], [3.049, 1.611, 13.236], [9.005, 9.139, 13.04], [9.695, -0.406, 18.46], [5.475, 3.697, 15.046], [5.047, 9.231, 13.752], [6.777, 7.244, 18.852], [9.268, 6.306, 15.346], [1.082, 3.309, 13.059], [9.22, 5.306, 12.945], [1.631, 3.961, 12.012], [7.761, 1.358, 16.409], [9.191, 5.444, 14.276], [10.382, 9.061, 19.0], [0.701, 3.158, 19.719], [4.127, -0.212, 19.893], [3.468, 0.241, 17.182], [10.457, 6.659, 15.871], [0.695, 2.855, 15.346], [4.988, 8.66, 17.717], [3.343, 9.76, 14.74]]}, "run_times": ["melt and quench of 2 cells with the learned potential PET-MAD, 64 runs (165 atoms): 3,891 to 7,274 s each on 4 vCPUs (AMD EPYC).", "r²SCAN relaxation, 127 runs (165 atoms): 132 to 909 s each on 16 vCPUs (AMD EPYC, Intel Xeon).", "HSE06 single point, 4 runs (165 atoms): 714 to 772 s each on 16 vCPUs (Intel Xeon)."]}